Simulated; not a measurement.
{"formula": "Fe2CoSi", "space_group": "F-43m", "property": "the formation energy and the cohesive energy", "method": {"name": "the RPA on formation and cohesion, starting from the crystal as relaxed in r²SCAN", "program": "VASP 6.6.1", "as_run": ["VASP calculated the energy by the RPA, with exact exchange, on r²SCAN's orbitals, for the structure that r²SCAN relaxed, and moved no atom."], "by_quantity": ["formation energy: RPA; from ferromagnetic hcp Co", "cohesive energy: RPA"], "in_general": "Exact exchange plus correlation in the random-phase approximation (RPA), on r²SCAN's orbitals, for the relaxed crystal, its elements and most free atoms, without vibrations. It takes metals and magnets. In our tests it missed 41 measured formation enthalpies by 0.05 eV per atom on average, and r²SCAN by 0.07. Twelve light insulators' cohesive energies were 0.1 to 0.4 eV per atom below the measurements in Goldzak et al. (2022). VASP gives the exchange and correlation energies. In a second check, our DFT code repeats them for the crystal and most elements, but no free atom. Our own scripts combine and extrapolate runs with several cutoffs, k-meshes, boxes and frozen cores.", "caveats": ["In our two tests on magnetic alloys the RPA was no surer than r²SCAN: both came within 0.02 eV per atom of CoPt's measured formation enthalpy, and bound FePt about 0.1 too strongly.", "The error is judged from the changes with the k-mesh and from tests against a second program. The cohesive energy's error also has an allowance for the free atoms, which is largest, and partly a guess, for an open d shell. Both errors leave out the RPA's own error.", "The RPA's orbitals, r²SCAN's and not PBEsol's, were chosen here partly because they matched measured energies and volumes slightly better, in tests that may have included this crystal."]}, "notes": ["VASP calculated the energy by the RPA, with exact exchange, on r²SCAN's orbitals, for the structure that r²SCAN relaxed, and moved no atom.", "In our two tests on magnetic alloys the RPA was no surer than r²SCAN: both came within 0.02 eV per atom of CoPt's measured formation enthalpy, and bound FePt about 0.1 too strongly.", "The energy of Fe₂CoSi is raised by an estimated 0.03 eV per atom, in step with its pure elements' when their magnetism is taken from PBEsol's orbitals, which give truer moments.", "Each code has its own such shift, which cancels in a formation energy as far as the atoms keep their elements' moments.", "The exact exchange has a correction for the frozen outer core of Si, from separate runs with and without those shells in the valence.", "The error is judged from the changes with the k-mesh and from tests against a second program. The cohesive energy's error also has an allowance for the free atoms, which is largest, and partly a guess, for an open d shell. Both errors leave out the RPA's own error. The calculations went as far as 125 k-points for Fe₂CoSi, with reduced cutoffs on the finest mesh."], "values": {"formation_energy_by_the_RPA_in_eV_per_atom": "-0.29 (from ferromagnetic hcp Co)", "cohesive_energy_by_the_RPA_in_eV_per_atom": 4.57}, "structure": {"cell": {"a": 5.566}, "sites": [["Fe", "4a", 0, 0, 0], ["Fe", "4c", 0.25, 0.25, 0.25], ["Co", "4b", 0.5, 0.5, 0.5], ["Si", "4d", 0.75, 0.75, 0.75]], "relaxed_in": "r²SCAN", "starting_structure": "a calculated one from the Materials Project"}, "notes_on_the_results": {"notes": ["Formation energy by the RPA: −0.29 ± 0.06 eV per atom, from ferromagnetic bcc Fe (space group Im-3m), ferromagnetic hcp Co (space group P6_3/mmc) and Si (space group Fd-3m), whose energies were found beforehand. r²SCAN makes the moments of metallic Fe too large, so the magnetic part of its energy is the RPA's on PBEsol's orbitals, which in VASP raises the metal's energy by 0.03 eV for each Fe atom. r²SCAN makes the moments of metallic Co too large, so the magnetic part of its energy is the RPA's on PBEsol's orbitals, which in VASP raises the metal's energy by 0.09 eV for each Co atom. Solid Fe, Co and Si are as r²SCAN+rVV10 relaxed them.", "r²SCAN itself gives a formation energy of −0.315 eV per atom, from ferromagnetic fcc Co (space group Fm-3m, lower in r²SCAN than its usual form). From the RPA's forms of the elements it would give about −0.32.", "Cohesive energy by the RPA: 4.57 ± 0.35 eV per atom, from free atoms, without zero-point motion. For comparison, it gives 4.2 ± 0.6 for ferromagnetic bcc Fe, 4.2 ± 0.6 for ferromagnetic hcp Co and 4.46 for Si, in eV per atom.", "r²SCAN itself gives a cohesive energy of 5.00 eV per atom.", "Fe₂CoSi was run with spin, in the magnetic order that it was relaxed in, and r²SCAN's orbitals give it up to 2.8 μB on an atom."], "on_the_method": {"uncertainty_of_the_calculation": {"formation energy": "0.06 eV per atom", "cohesive energy": "0.35 eV per atom"}}}, "run_times": {"this_calculation": ["Choice of k-meshes: 1 s on 4 vCPUs (Intel Xeon).", "VASP, r²SCAN ground state, 2 runs (4 atoms, spin-polarised): 25 s (3×3×3 k-mesh) and 4.3 min (18×18×18 k-mesh) on 16 vCPUs (AMD EPYC).", "VASP, RPA@r²SCAN total energy with its ground state (4 atoms, 3×3×3 k-mesh, 460 eV cutoff, all bands, 307 eV response cutoff, spin-polarised): 5.5 min on 32 vCPUs (AMD EPYC).", "VASP, EXX@r²SCAN energy with its ground state, 2 runs (4 atoms, 3×3×3 k-mesh, spin-polarised): 44 to 47 s each on 16 vCPUs (AMD EPYC).", "VASP, RPA@r²SCAN total energy at reduced cutoffs with its ground state, 2 runs (4 atoms, 380 eV cutoff, bands to 220 eV, 150 eV response cutoff, spin-polarised): 1.8 min (3×3×3 k-mesh) and 6.4 min (4×4×4 k-mesh) on 16 vCPUs (AMD EPYC).", "VASP, RPA@r²SCAN total energy at reduced cutoffs with its ground state (4 atoms, 5×5×5 k-mesh, 380 eV cutoff, bands to 220 eV, 150 eV response cutoff, spin-polarised): 6.7 min on 32 vCPUs (Intel Xeon).", "Together these used 10 vCPU-hours."]}}